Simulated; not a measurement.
{"series": "Responses to fields and strains: HfO2 with 2 Sn on cation sites, in a cell of 32 formula units, as a (001) film", "what_changes": "the strain", "about": "These values are gathered from the members' own records, and the series may have further members that aren't given here. A pair of members is compared in the methods that have both. The methods disagree on it if two put it in opposite orders, each by more than any stated margin, and it's otherwise too close to tell if one is within that margin. Signs are counted likewise. A percentage is null where the mean size is within the margin. Agreement between methods doesn't show that they're right.", "quantities": [{"quantity": "the polar phase's static permittivity normal to the film", "methods_and_checks": ["DFT, for one domain at 0 K, from structures that the learned potential PET-MAD proposed. Each functional has its own relaxations. Against measurements, the static permittivity of stress-free cells in r²SCAN+rVV10 had errors of −31 to +145% (8 values) in HfO2 and its alloys and −11 to +27% (6 values) in ZrO2 and its alloys."], "members": [{"member": "-2%", "r²SCAN+rVV10": 20.5, "r²SCAN": 21.1, "PBEsol": 21.4, "LDA": 20.3}, {"member": "0%", "r²SCAN+rVV10": 21.8, "r²SCAN": 22.9, "PBEsol": 22.8, "LDA": 21.2}, {"member": "2%", "r²SCAN+rVV10": 24.2, "r²SCAN": 25.5, "PBEsol": 25.3, "LDA": 23.5}], "agreement": {"margin": 0.2, "all methods": {"on_each_member's_sign": {"agree": 3, "disagree": 0}, "on_each_pair's_order": {"agree": 3, "disagree": 0}}, "r²SCAN against r²SCAN+rVV10": {"on_each_member's_sign": {"agree": 3, "disagree": 0}, "on_each_pair's_order": {"agree": 3, "disagree": 0}, "mean_difference": 1.0, "mean_absolute_difference_as_percent_of_the_mean_size": 4.5, "mean_absolute_difference_in_changes_between_members_as_percent_of_their_mean_size": 18.9}, "PBEsol against r²SCAN+rVV10": {"on_each_member's_sign": {"agree": 3, "disagree": 0}, "on_each_pair's_order": {"agree": 3, "disagree": 0}, "mean_difference": 1.0, "mean_absolute_difference_as_percent_of_the_mean_size": 4.5, "mean_absolute_difference_in_changes_between_members_as_percent_of_their_mean_size": 5.4}, "LDA against r²SCAN+rVV10": {"on_each_member's_sign": {"agree": 3, "disagree": 0}, "on_each_pair's_order": {"agree": 3, "disagree": 0}, "mean_difference": -0.5, "mean_absolute_difference_as_percent_of_the_mean_size": 2.3, "mean_absolute_difference_in_changes_between_members_as_percent_of_their_mean_size": 13.5}}}, {"quantity": "the polar phase's e33, in C/m²", "methods_and_checks": ["DFT, for one domain at 0 K, from structures that the learned potential PET-MAD proposed. Each functional has its own relaxations. Signs are for an axis along the polarisation, as counted from the fluorite structure. This quantity wasn't checked against measurements in HfO2 or ZrO2."], "members": [{"member": "-2%", "r²SCAN+rVV10": -0.91, "r²SCAN": -0.8, "PBEsol": -0.85, "LDA": -1.0}, {"member": "0%", "r²SCAN+rVV10": -1.61, "r²SCAN": -1.63, "PBEsol": -1.54, "LDA": -1.6}, {"member": "2%", "r²SCAN+rVV10": -2.35, "r²SCAN": -2.37, "PBEsol": -2.27, "LDA": -2.32}], "agreement": {"margin": 0.015, "all methods": {"on_each_member's_sign": {"agree": 3, "disagree": 0}, "on_each_pair's_order": {"agree": 3, "disagree": 0}}, "r²SCAN against r²SCAN+rVV10": {"on_each_member's_sign": {"agree": 3, "disagree": 0}, "on_each_pair's_order": {"agree": 3, "disagree": 0}, "mean_difference": 0.0233, "mean_absolute_difference_as_percent_of_the_mean_size": 3.1, "mean_absolute_difference_in_changes_between_members_as_percent_of_their_mean_size": 9.0}, "PBEsol against r²SCAN+rVV10": {"on_each_member's_sign": {"agree": 3, "disagree": 0}, "on_each_pair's_order": {"agree": 3, "disagree": 0}, "mean_difference": 0.07, "mean_absolute_difference_as_percent_of_the_mean_size": 4.3, "mean_absolute_difference_in_changes_between_members_as_percent_of_their_mean_size": 1.4}, "LDA against r²SCAN+rVV10": {"on_each_member's_sign": {"agree": 3, "disagree": 0}, "on_each_pair's_order": {"agree": 3, "disagree": 0}, "mean_difference": -0.0167, "mean_absolute_difference_as_percent_of_the_mean_size": 2.7, "mean_absolute_difference_in_changes_between_members_as_percent_of_their_mean_size": 8.3}}}, {"quantity": "the polar phase's d33 with its plane clamped, in pm/V", "methods_and_checks": ["DFT, for one domain at 0 K, from structures that the learned potential PET-MAD proposed. Each functional has its own relaxations. Signs are for an axis along the polarisation, as counted from the fluorite structure. This quantity wasn't checked against measurements in HfO2 or ZrO2."], "members": [{"member": "-2%", "r²SCAN+rVV10": -2.09, "r²SCAN": -1.84, "PBEsol": -2.05, "LDA": -2.3}, {"member": "0%", "r²SCAN+rVV10": -4.03, "r²SCAN": -4.12, "PBEsol": -4.03, "LDA": -4.01}, {"member": "2%", "r²SCAN+rVV10": -6.56, "r²SCAN": -6.66, "PBEsol": -6.64, "LDA": -6.54}], "agreement": {"margin": 0.05, "all methods": {"on_each_member's_sign": {"agree": 3, "disagree": 0}, "on_each_pair's_order": {"agree": 3, "disagree": 0}}, "r²SCAN against r²SCAN+rVV10": {"on_each_member's_sign": {"agree": 3, "disagree": 0}, "on_each_pair's_order": {"agree": 3, "disagree": 0}, "mean_difference": 0.02, "mean_absolute_difference_as_percent_of_the_mean_size": 3.5, "mean_absolute_difference_in_changes_between_members_as_percent_of_their_mean_size": 7.8}, "PBEsol against r²SCAN+rVV10": {"on_each_member's_sign": {"agree": 3, "disagree": 0}, "on_each_pair's_order": {"agree": 3, "disagree": 0}, "mean_difference": -0.0133, "mean_absolute_difference_as_percent_of_the_mean_size": 0.9, "mean_absolute_difference_in_changes_between_members_as_percent_of_their_mean_size": 2.7}, "LDA against r²SCAN+rVV10": {"on_each_member's_sign": {"agree": 3, "disagree": 0}, "on_each_pair's_order": {"agree": 3, "disagree": 0}, "mean_difference": -0.0567, "mean_absolute_difference_as_percent_of_the_mean_size": 2.0, "mean_absolute_difference_in_changes_between_members_as_percent_of_their_mean_size": 5.1}}}, {"quantity": "the monoclinic phase's static permittivity normal to the film, with its long axis (when stress-free) along the film's normal and its twofold axis in the film's plane", "methods_and_checks": ["DFT, for one domain at 0 K, from structures that the learned potential PET-MAD proposed. Each functional has its own relaxations. Against measurements, the static permittivity of stress-free cells in r²SCAN+rVV10 had errors of −31 to +145% (8 values) in HfO2 and its alloys and −11 to +27% (6 values) in ZrO2 and its alloys."], "members": [{"member": "-2%", "r²SCAN+rVV10": 14.4, "r²SCAN": 14.7, "PBEsol": 15.0, "LDA": 14.3}, {"member": "0%", "r²SCAN+rVV10": 14.6, "r²SCAN": 14.9, "PBEsol": 15.2, "LDA": 14.5}], "agreement": {"margin": 0.2, "all methods": {"on_each_member's_sign": {"agree": 2, "disagree": 0}, "on_each_pair's_order": {"agree": 0, "disagree": 0, "too_close_to_tell": 1}}, "r²SCAN against r²SCAN+rVV10": {"on_each_member's_sign": {"agree": 2, "disagree": 0}, "on_each_pair's_order": {"agree": 0, "disagree": 0, "too_close_to_tell": 1}, "mean_difference": 0.3, "mean_absolute_difference_as_percent_of_the_mean_size": 2.1, "mean_absolute_difference_in_changes_between_members_as_percent_of_their_mean_size": null}, "PBEsol against r²SCAN+rVV10": {"on_each_member's_sign": {"agree": 2, "disagree": 0}, "on_each_pair's_order": {"agree": 0, "disagree": 0, "too_close_to_tell": 1}, "mean_difference": 0.6, "mean_absolute_difference_as_percent_of_the_mean_size": 4.1, "mean_absolute_difference_in_changes_between_members_as_percent_of_their_mean_size": null}, "LDA against r²SCAN+rVV10": {"on_each_member's_sign": {"agree": 2, "disagree": 0}, "on_each_pair's_order": {"agree": 0, "disagree": 0, "too_close_to_tell": 1}, "mean_difference": -0.1, "mean_absolute_difference_as_percent_of_the_mean_size": 0.7, "mean_absolute_difference_in_changes_between_members_as_percent_of_their_mean_size": null}}}]}